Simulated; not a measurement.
{"formula": "SrCuSi4O10", "space_group": "P4/ncc", "property": "magnetic ordering temperature, exchange couplings and magnons", "method": {"name": "r²SCAN+U (U = 3 eV on Cu) fit to collinear orders' energies, with a classical Monte Carlo", "program": "The DFT code and UppASD 6.0.2", "known_error": "Our tests had too few crystals with such spins to give its error."}, "notes": ["These values belong to the calculated collinear order, which may well not be the real one, and another order would have others.", "The couplings are from the energies of collinear orders, with the relaxed crystal held. 11 runs were made, in cells of up to 128 atoms. The k-meshes have 8 to 18 points.", "Without a U, this fit gave KCuF₃ five times its measured temperature, so with spins on Cu its temperatures may be far too high.", "The remaining notes are on the crystal's structure and ground state.", "In our tests on ten oxides and oxychlorides of divalent Cu, the gap in r²SCAN with a U missed measured ones by 0.4 eV on average, and was from 1.0 too narrow to 0.4 too wide.", "r²SCAN+U can choose the wrong magnetic order, or give one to a crystal that really has none."], "caution": "The crystal's structure or ground state is in some doubt; see the notes after the results.", "values": {"curie_temperature_K": null}, "structure": {"origin_choice": 2, "cell": {"a": 7.386, "c": 15.656}, "sites": [["Sr", "4b", 0.75, 0.25, 0], ["Cu", "4c", 0.25, 0.25, 0.0885], ["Si", "16g", 0.0081, 0.0693, 0.3496], ["O", "8f", 0.5342, 0.4658, 0.25], ["O", "16g", -0.001, 0.2131, 0.8695], ["O", "16g", 0.0156, 0.1353, 0.0863]], "relaxed_in": "r²SCAN+U (U = 3 eV on Cu)", "starting_structure": "a measured one from the Crystallography Open Database"}, "ground_state": {"method": "r²SCAN+U", "program": "dft", "energy_above_hull_meV_per_atom": 0, "magnetic_order": "ferromagnetic", "kind_of_order_is_decided_in_this_method": false}, "notes_on_the_results": {"notes": ["They are fitted to E = −Σ J e·e over pairs of unit vectors, so a positive J favours parallel spins. There are 4 couplings, out to 7.8 Å, which take in those of longer bonds. Of the couplings, 1 is too small to tell from none, and taken as none. The fit misses the energies by 0.00 meV per spin, where those energies span 0.05 meV per spin. The spins are Cu 1.0 μB, by the orders' net moments.", "No coupling reaches 0.01 meV, so its spins are as good as free, and there are no values.", "The remaining notes are on the crystal's structure and ground state.", "The magnetic order is undecided, since the lowest states are too close to rank with confidence."]}, "run_times": {"this_property": ["r²SCAN+U single point, 11 runs (spin-polarised): from 22 s (64 atoms, 18 k-points) to 89 s (128 atoms, 12 k-points) on 16 vCPUs (AMD EPYC), summing to 9.6 min."]}}